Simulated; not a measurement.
{"formula": "Ba3ErRu2O9", "space_group": "P6_3/mmc", "property": "relaxed structure and formation energy", "method": {"name": "r²SCAN", "program": "our DFT code", "known_error": "On compounds of trivalent lanthanides with 4f in the core in our tests, it missed measured volumes by 1.5% and five formation enthalpies by 0.1 eV per atom on average. Its competing phases and elements may have used one too. Put on one zero, their energies agreed within 0.13 meV per atom in nine of ten, but about one magnetic run in fifty ended in another state."}, "notes": ["A learned potential took the relaxation's first steps, and DFT finished it. No distortion of lower symmetry was looked for, except any that an order of spins or orbitals brings, so the crystal may be unstable against one.", "The hull is built from a list of measured and predicted phases of these elements, in the same method. Most of those were relaxed by a learned potential and then loosely by DFT, which in a few left the potential's cell as it was.", "A label such as Ba1 counts that element's sites, in the structure's order.", "The formation energy is relative to bcc Ba, hcp Er (taken without spin, though weak 5d moments would lower that metal by about 20 meV per atom in r²SCAN with 4f frozen), hcp Ru and O₂ molecules.", "Our list of phases has no other structure of this formula, so none was compared.", "Er is calculated as trivalent, with its 4f electrons held in the core, so their moment and levels are left out. Its PAW file is pslibrary's, regenerated with an added f projector that was set by agreement with VASP.", "Holding 4f in the core leaves false steps in formation energy from one lanthanide to the next. In our tests against measurement, and relative to La₂O₃, the sesquioxides in plain r²SCAN are bound too weakly by 0.4 eV for each Pr, 0.25 for Nd and 0.1 for Sm, and too strongly by up to 0.1 for Tb to Er and 0.2 for Tm. Gd's and Lu's, with 4f in the valence, are 0.15 and 0.2 too weak on that scale. The steps are smaller in alloys. The energy above the hull mostly cancels these steps. A frozen 4f shell overstates the lanthanides' contraction. In our r²SCAN tests against measured cells, insulators' volumes were typically 2% too large with Pr or Nd and 1 to 2% too small with Dy to Tm, against 0.5% too large with Y, La or Lu.", "The calculation leaves out spin–orbit coupling, which is strong on Ru, and can change or remove the moments, and with them the order and any gap.", "r²SCAN can choose the wrong magnetic order, or give one to a crystal that really has none."], "caution": "Some of these results are doubtful; see the notes after them.", "values": {"formation_energy_eV_per_atom": -2.542, "energy_above_hull_meV_per_atom": 0, "band_gap_eV": 0.67, "gap_is_direct": false, "least_direct_gap_eV": 0.8, "density_g_per_cm3": 7.1, "volume_Å3_per_atom": 14.43, "magnetic_order_without_4f_moments": "antiferromagnetic", "kind_of_order_is_decided_in_this_method": true, "net_moment_without_4f_moments_μB_per_formula_unit": 0.0, "dimensions_of_bonding": 3, "is_polar": false, "nearest_neighbours_Å": {"Ru–O": 1.93, "Er–O": 2.19, "Ba–O": 2.86}, "neighbours": {"Ba1": "12 O (6 at 2.94 and 6 at 2.95 Å) [BaO₁₂ anticuboctahedron]", "Ba2": "12 O (3 at 2.86, 6 at 2.95 and 3 at 3.11 Å) [BaO₁₂ cuboctahedron]", "Er": "6 O at 2.19 Å [ErO₆ octahedron]", "Ru": "6 O (3 at 1.93 and 3 at 2.04 Å) and 1 Ru at 2.55 Å [RuO₆ octahedron, angles 85 to 93°]", "O1": "2 Ru at 2.04 Å (78° apart) and 4 Ba (2 at 2.86 and 2 at 2.95 Å)", "O2": "1 Ru at 1.93 Å, 1 Er at 2.19 Å and 4 Ba (1 at 2.94, 2 at 2.95 and 1 at 3.11 Å)"}, "shortest_distances_of_other_pairs_Å": {"Ba–Ru": 3.53, "Ba–Er": 3.6}, "lowest_mixture_of_other_formulas": [{"formula": "Ba2ErRuO6", "space_group": "Fm-3m", "share_of_atoms": 0.667, "formation_energy_eV_per_atom": -2.787, "structure_is_from": "the Materials Project"}, {"formula": "BaRuO3", "space_group": "P6_3/mmc", "share_of_atoms": 0.333, "formation_energy_eV_per_atom": -2.047, "structure_is_from": "the Materials Project"}], "energy_above_that_mixture_meV_per_atom": -3}, "measured": ["Measured at an unlisted temperature: a = 5.876 Å and c = 14.479 Å (Doi and Hinatsu, Journal of Materials Chemistry, 2002; COD 7204339). The relaxed volume is the same. In the measured cell, the relaxed fractional coordinates put every atom within 0.06 Å of its measured place.", "Measured: volume 14.43 Å³/atom (diffraction).", "Measured: volume 14.41 Å³/atom (diffraction)."], "structure": {"cell": {"a": 5.895, "c": 14.387}, "sites": [["Ba", "2b", 0, 0, 0.25], ["Ba", "4f", "1/3", "2/3", 0.0967], ["Er", "2a", 0, 0, 0], ["Ru", "4f", "1/3", "2/3", 0.6612], ["O", "6h", 0.5111, 0.0222, 0.25], ["O", "12k", 0.175, 0.35, 0.5877]], "relaxed_in": "r²SCAN", "before_relaxation": {"source": "a measured one from the Crystallography Open Database", "space_group": "P6_3/mmc", "cell": {"a": 5.876, "c": 14.479}, "sites": [["Ba", "2b", 0, 0, 0.25], ["Ba", "4f", "1/3", "2/3", 0.0932], ["Er", "2a", 0, 0, 0], ["Ru", "4f", "1/3", "2/3", 0.6621], ["O", "6h", 0.5124, 0.0248, 0.25], ["O", "12k", 0.1754, 0.3508, 0.5873]]}}, "notes_on_the_results": {"notes": ["Through its 12 O, Ba1 shares faces with 6 Ba, 2 Er and 6 Ru, and corners with 12 Ba. Through its 12 O, Ba2 shares faces with 7 Ba, 3 Er and 4 Ru, and corners with 9 Ba and 3 Ru. Through its 6 O, Er shares faces with 8 Ba, and corners with 6 Ru. Through its 6 O, Ru shares faces with 7 Ba and 1 Ru, and corners with 3 Ba and 3 Er.", "The relaxed crystal is itself among the listed phases, one from the Materials Project, and the Materials Project or the COD lists a sample in its space group.", "The band gap is indirect, from K to A. The least direct gap lies at L.", "Without a U, the gap in r²SCAN of a compound with moments on an open d shell can be several times too narrow."]}, "run_times": {"relaxation_and_ground_state": ["The learned potential PET-OMat, first guess at the structure, which DFT may not use (30 atoms): 9 s on 4 vCPUs (AMD EPYC).", "Our DFT code, r²SCAN single point, 5 runs (30 atoms): from 18 s (50 k-points, light settings) to 56 s (50 k-points, spin-polarised, light settings) on 4 vCPUs (AMD EPYC), summing to 3.4 min.", "Our DFT code, r²SCAN single point, 11 runs: from 10 s (30 atoms, 50 k-points, spin-polarised, light settings) to 62 s (60 atoms, 36 k-points, spin-polarised, light settings) on 16 vCPUs (AMD EPYC), summing to 5.5 min.", "Our DFT code, r²SCAN relaxation, 4 runs (30 atoms): from 15 s (50 k-points, 6 steps) to 60 s (147 k-points, spin-polarised, 5 steps) on 16 vCPUs (AMD EPYC), summing to 1.9 min.", "Our DFT code, r²SCAN single point with band energies, 2 runs (30 atoms, 147 k-points, spin-polarised): 51 s (bands at 19 k-points) and 74 s (bands at 47 k-points) on 16 vCPUs (AMD EPYC).", "Together these used 2.8 vCPU-hours."]}}